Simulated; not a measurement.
{"series": "Permittivity and gap: rutile TiO₂ with n times 1 Be for Ti and 1 interstitial Be, in the lowest arrangement found, stress-free", "what_changes": "the share", "about": "These values are gathered from the members' own records, and the series may have further members that aren't given here. A pair of members is compared in the methods that have both. The methods disagree on it if two put it in opposite orders, each by more than any stated margin, and it's otherwise too close to tell if one is within that margin. Signs are counted likewise. A percentage is null where the mean size is within the margin. Agreement between methods doesn't show that they're right.", "quantities": [{"quantity": "1000 over the mean static permittivity", "methods_and_checks": [{"for": ["n = 0"], "about": "DFT in VASP at 0 K, in small ordered cells, from structures that the learned potential PET-MAD proposed. Each functional has its own relaxations. A ferroelectric cell's permittivity is that of one frozen domain. So a dopant or strain that makes it more polar can lower it here, and yet raise it at room temperature, by bringing the Curie point nearer. No such permittivity has a check against measurements. Of the checks against measurements that bear on such cells, r²SCAN+rVV10 passed 1 and missed 2, as the members' records say. Undoped rutile TiO₂ is much too soft here. Its permittivity in r²SCAN+rVV10 is about 270 along a and 440 along c, against a measured 90 and 167 at room temperature, and 115 and 251 at 4 K (Samara and Peercy). So it probably turns polar too readily with strain or dopants. In PBEsol even the stress-free crystal distorts, by its vibration at (½, ½, ¼), which the real one doesn't."}, {"for": ["n = 1 in 16 formula units, Ti₁₅Be₂O₃₂", "n = 1 in 8 formula units, Ti₇Be₂O₁₆"], "about": "DFT in VASP at 0 K, in small ordered cells, from structures that the learned potential PET-MAD proposed. Each functional has its own relaxations. A ferroelectric cell's permittivity is that of one frozen domain. So a dopant or strain that makes it more polar can lower it here, and yet raise it at room temperature, by bringing the Curie point nearer. No such permittivity has a check against measurements. Of the checks against measurements that bear on such cells, r²SCAN+rVV10 passed 1 and missed 3, as the members' records say. It missed the check of changes with doping and alloying. A doped cell is one arrangement in one shape of cell, either of which can decide the sign of a change. Undoped rutile TiO₂ is much too soft here. Its permittivity in r²SCAN+rVV10 is about 270 along a and 440 along c, against a measured 90 and 167 at room temperature, and 115 and 251 at 4 K (Samara and Peercy). So it probably turns polar too readily with strain or dopants. In PBEsol even the stress-free crystal distorts, by its vibration at (½, ½, ¼), which the real one doesn't."}], "members": [{"member": "n = 0", "note": "Its own record lists a doubt.", "r²SCAN+rVV10": 3.1, "PBEsol": 2.1, "LDA": 4.1}, {"member": "n = 1 in 16 formula units, Ti₁₅Be₂O₃₂", "note": "Its own record lists a doubt.", "r²SCAN+rVV10": 6.9, "PBEsol": 4.7, "LDA": 7.7}, {"member": "n = 1 in 8 formula units, Ti₇Be₂O₁₆", "note": "By formal charges, its ions' shifts give a polarisation in µC/cm² of 4.8 in r²SCAN+rVV10, 4.4 in PBEsol and 4.2 in the LDA. Its own record lists a doubt.", "r²SCAN+rVV10": 7.2, "PBEsol": 6.2, "LDA": 6.2}], "agreement": {"margin": 0.3, "all methods": {"on_each_member's_sign": {"agree": 3, "disagree": 0}, "on_each_pair's_order": {"agree": 2, "disagree": 1}}, "PBEsol against r²SCAN+rVV10": {"on_each_member's_sign": {"agree": 3, "disagree": 0}, "on_each_pair's_order": {"agree": 2, "disagree": 0, "too_close_to_tell": 1}, "mean_difference": -1.4, "mean_absolute_difference_as_percent_of_the_mean_size": 24.4, "mean_absolute_difference_in_changes_between_members_as_percent_of_their_mean_size": 29.3}, "LDA against r²SCAN+rVV10": {"on_each_member's_sign": {"agree": 3, "disagree": 0}, "on_each_pair's_order": {"agree": 2, "disagree": 0, "too_close_to_tell": 1}, "mean_difference": 0.267, "mean_absolute_difference_as_percent_of_the_mean_size": 16.3, "mean_absolute_difference_in_changes_between_members_as_percent_of_their_mean_size": 48.8}}}, {"quantity": "the permittivity between fields of ±1 MV/cm along the most polarisable axis", "methods_and_checks": [{"for": ["n = 0"], "about": "DFT in VASP at 0 K, in small ordered cells, from structures that the learned potential PET-MAD proposed. Each functional has its own relaxations. Of the checks against measurements that bear on such cells, r²SCAN+rVV10 passed none and missed 1, as the members' records say."}, {"for": ["n = 1 in 16 formula units, Ti₁₅Be₂O₃₂", "n = 1 in 8 formula units, Ti₇Be₂O₁₆"], "about": "DFT in VASP at 0 K, in small ordered cells, from structures that the learned potential PET-MAD proposed. Each functional has its own relaxations. Of the checks against measurements that bear on such cells, r²SCAN+rVV10 passed none and missed 1, as the members' records say. A doped cell is one arrangement in one shape of cell, either of which can decide the sign of a change."}], "members": [{"member": "n = 0", "note": "Its own record lists a doubt.", "r²SCAN+rVV10": 304.0, "PBEsol": 415.0, "LDA": 272.0}, {"member": "n = 1 in 16 formula units, Ti₁₅Be₂O₃₂", "note": "Its own record lists a doubt.", "r²SCAN+rVV10": 183.0, "PBEsol": 245.0, "LDA": 170.0}, {"member": "n = 1 in 8 formula units, Ti₇Be₂O₁₆", "note": "The field switches it in every functional. Its own record lists a doubt.", "r²SCAN+rVV10": 261.0, "PBEsol": 305.0, "LDA": 231.0}], "agreement": {"margin": 8.2, "all methods": {"on_each_member's_sign": {"agree": 3, "disagree": 0}, "on_each_pair's_order": {"agree": 3, "disagree": 0}}, "PBEsol against r²SCAN+rVV10": {"on_each_member's_sign": {"agree": 3, "disagree": 0}, "on_each_pair's_order": {"agree": 3, "disagree": 0}, "mean_difference": 72.3, "mean_absolute_difference_as_percent_of_the_mean_size": 29.0, "mean_absolute_difference_in_changes_between_members_as_percent_of_their_mean_size": 55.4}, "LDA against r²SCAN+rVV10": {"on_each_member's_sign": {"agree": 3, "disagree": 0}, "on_each_pair's_order": {"agree": 3, "disagree": 0}, "mean_difference": -25.0, "mean_absolute_difference_as_percent_of_the_mean_size": 10.0, "mean_absolute_difference_in_changes_between_members_as_percent_of_their_mean_size": 15.7}}}, {"quantity": "the gap, in eV", "methods_and_checks": [{"for": ["n = 0"], "about": "DFT in VASP at 0 K, in small ordered cells, from structures that the learned potential PET-MAD proposed. Each functional has its own relaxations, but for the hybrids and any G₀W₀, which are on the r²SCAN+rVV10 structures. Of the checks against measurements that bear on such cells, HSE06 passed 1 and missed none, as the members' records say."}, {"for": ["n = 1 in 16 formula units, Ti₁₅Be₂O₃₂", "n = 1 in 8 formula units, Ti₇Be₂O₁₆"], "about": "DFT in VASP at 0 K, in small ordered cells, from structures that the learned potential PET-MAD proposed. Each functional has its own relaxations, but for the hybrids and any G₀W₀, which are on the r²SCAN+rVV10 structures. Of the checks against measurements that bear on such cells, HSE06 passed 1 and missed none, as the members' records say. A doped cell is one arrangement in one shape of cell, either of which can decide the sign of a change."}], "members": [{"member": "n = 0", "note": "Its own record lists a doubt.", "r²SCAN+rVV10": 2.21, "PBEsol": 1.87, "LDA": 1.84, "HSE06": 3.4, "dielectric-dependent hybrid": 3.0, "G₀W₀": 3.56}, {"member": "n = 1 in 16 formula units, Ti₁₅Be₂O₃₂", "note": "Its own record lists a doubt.", "r²SCAN+rVV10": 2.31, "PBEsol": 1.95, "LDA": 1.93, "HSE06": 3.49, "dielectric-dependent hybrid": 3.22}, {"member": "n = 1 in 8 formula units, Ti₇Be₂O₁₆", "note": "Its own record lists a doubt.", "r²SCAN+rVV10": 2.62, "PBEsol": 2.26, "LDA": 2.22, "HSE06": 3.85, "dielectric-dependent hybrid": 3.65}], "agreement": {"margin": 0.02, "all methods": {"on_each_member's_sign": {"agree": 3, "disagree": 0}, "on_each_pair's_order": {"agree": 3, "disagree": 0}}, "PBEsol against r²SCAN+rVV10": {"on_each_member's_sign": {"agree": 3, "disagree": 0}, "on_each_pair's_order": {"agree": 3, "disagree": 0}, "mean_difference": -0.353, "mean_absolute_difference_as_percent_of_the_mean_size": 14.8, "mean_absolute_difference_in_changes_between_members_as_percent_of_their_mean_size": 4.9}, "LDA against r²SCAN+rVV10": {"on_each_member's_sign": {"agree": 3, "disagree": 0}, "on_each_pair's_order": {"agree": 3, "disagree": 0}, "mean_difference": -0.383, "mean_absolute_difference_as_percent_of_the_mean_size": 16.1, "mean_absolute_difference_in_changes_between_members_as_percent_of_their_mean_size": 7.3}, "HSE06 against r²SCAN+rVV10": {"on_each_member's_sign": {"agree": 3, "disagree": 0}, "on_each_pair's_order": {"agree": 3, "disagree": 0}, "mean_difference": 1.2, "mean_absolute_difference_as_percent_of_the_mean_size": 50.4, "mean_absolute_difference_in_changes_between_members_as_percent_of_their_mean_size": 12.2}, "dielectric-dependent hybrid against r²SCAN+rVV10": {"on_each_member's_sign": {"agree": 3, "disagree": 0}, "on_each_pair's_order": {"agree": 3, "disagree": 0}, "mean_difference": 0.91, "mean_absolute_difference_as_percent_of_the_mean_size": 38.2, "mean_absolute_difference_in_changes_between_members_as_percent_of_their_mean_size": 58.5}}}]}